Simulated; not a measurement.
{"material": "amorphous SiO₂/largely crystalline HfO₂ with an oxide layer of 50% Li and 50% Ta", "family": "dipole layers between amorphous silica and largely crystalline hafnia", "design": {"dopant": "Li", "codopant": "Ta", "share": 50}, "added_cations_1e14_per_cm2": {"Li": 3.63, "Ta": 3.63}, "method": "Learned potentials made this structure. NEP89 quenched the two films, and PET-MAD relaxed them, and then, with every mass set to 25 u, melted the middle of the stack at 5000 K, held it at 3200 K for 4.5 ps, cooled it to 1400 K in 9 ps and then to 100 K, and relaxed it. r²SCAN at 500 eV (PAW, Γ point, dipole correction) then relaxed it for up to 12 steps, towards 0.12 eV/Å. Atoms tagged 0 stayed where the potentials put them, and those tagged 2 moved as one body. The undoped stacks' and crystalline oxides' values were calculated beforehand in the DFT code, with the same PAW files. A threshold shift is the vacuum step of a blank, which is the same stack with a layer of HfO₂, less this stack's.", "check_against_measurements": "This method missed its check: for six elements, differences between mean shifts were 0.32 V off, where 0.25 was allowed and predicting no change gives 0.44. That supports a large change's direction, and not its size. The other quantities are unchecked. No measured shift was compared for Li.", "limits": "There is no silicon channel, gate metal or fixed charge, and the layer was put at the interface by hand. The potentials have no explicit long-range electrostatics. PET-MAD's energies favour large dipoles more than r²SCAN's do, so it probably exaggerates differences between layers. The slab's free faces can set its gap. The melt's height is fixed by an assumed volume for each oxide, which the added thickness mostly repeats.", "note": "This is one small glass. Its step scatters from glass to glass by 0.6 to 1.2 V, depending on the layer, so only the mean of many is a prediction. A state's shares are as the DFT code divides it among the atoms, and another division would give other shares.", "zero_of_the_shifts": "The blank only adds HfO₂ to HfO₂, which should shift nothing, yet its vacuum step lies 0.26 ± 0.05 V from that of the stack with no layer, for an unknown cause. So the zero of these shifts is unsure by about that much, and those from the blank were mostly more negative than the measured ones.", "threshold_shift_of_all_cells_V": {"mean": -0.584, "standard_error": 0.069, "cells": 128, "mean_from_the_stack_with_no_layer": -0.319}, "r2SCAN": {"vacuum_step_hafnia_less_silica_eV": 1.359, "slab_gap_eV": 3.613, "highest_filled_state_shares": {"Si": 0.0, "O": 0.93, "Hf": 0.05, "Ta": 0.0, "Li": 0.01}, "lowest_empty_state_shares": {"Si": 0.02, "O": 0.39, "Hf": 0.11, "Ta": 0.48, "Li": 0.0}, "threshold_shift_V": -1.756, "largest_force_left_eV_per_angstrom": 0.093, "dopants": {"Li": {"effective_coordination_number": 2.82, "oxygen_bond_angstrom": 1.957, "share_of_its_oxygens_on_Si": 0.5, "share_of_its_oxygens_on_Hf": 0.6}, "Ta": {"effective_coordination_number": 5.04, "oxygen_bond_angstrom": 1.938, "share_of_its_oxygens_on_Si": 0.32, "share_of_its_oxygens_on_Hf": 0.68}}, "Si_O_Si_bridges": 39, "oxygens_on_one_Si": 17, "O_O_bonds": 0}, "structure_from_the_learned_potentials": {"cell_angstrom": [10.5, 10.5, 30.0], "elements": "Si O O Si Si Si Si O O Si Si O Si O O O O O O Si O O Si O O O O Si O Si O Si O O O O O O Si O O O Si O Si O Si Si O Si O Si Si O O Si O O O O O O O Si O Si O O O O O O O O O O Hf O O O O O O Hf Hf O Hf Hf Hf Hf O Hf O O Hf Hf Hf O O O O O O Hf Hf O O O O O O O Hf O O Hf O O O O O Hf O Hf O O O O O O O Hf O Hf O Hf Hf O O O Hf O Hf Hf Ta O Li O Li O Ta O Ta O O Li O O O O O Ta Li O", "tags": "11100111110010101000110110011010100010101011100001110010100110110111010111121121121111111211121121112122112111212211122121112212122112112111221111111111111111111111", "positions_angstrom": [[8.854, 9.076, 14.557], [4.719, 5.077, 10.416], [2.549, 6.009, 11.693], [3.596, 3.694, 6.841], [5.059, 10.08, 8.661], [5.975, 4.595, 13.155], [0.838, 2.628, 15.467], [6.35, 3.057, 12.788], [8.954, 5.217, 14.842], [10.33, 5.089, 14.064], [6.963, 6.134, 8.429], [6.933, 4.547, 8.719], [10.021, 6.434, 11.186], [4.485, 0.013, 5.451], [4.38, 4.758, 13.024], [4.47, 0.942, 7.965], [3.838, 0.418, 12.458], [0.477, 1.61, 8.108], [4.698, 9.013, 7.513], [1.615, 8.083, 7.3], [0.327, 2.627, 11.345], [8.413, 3.629, 10.827], [4.222, 6.594, 6.794], [4.132, 8.144, 13.083], [6.752, 0.508, 13.676], [10.227, 4.294, 7.45], [6.672, 10.283, 8.828], [3.172, 10.477, 11.04], [2.903, 3.401, 11.445], [5.058, 1.201, 6.448], [7.466, 1.233, 11.288], [3.952, 9.093, 6.05], [10.048, 10.393, 9.968], [4.401, 7.62, 5.514], [2.312, 8.982, 6.091], [0.42, 6.954, 7.228], [0.468, 3.614, 14.196], [8.428, 6.353, 7.726], [5.366, 4.08, 9.316], [5.656, 6.439, 7.537], [9.994, 4.998, 12.304], [4.059, 3.789, 8.389], [1.758, 2.711, 10.576], [2.348, 1.201, 10.278], [7.426, 2.486, 10.233], [4.502, 2.638, 5.997], [7.608, 0.792, 7.929], [0.862, 3.185, 7.925], [8.03, 2.126, 8.8], [7.0, 7.094, 11.398], [0.466, 7.579, 11.826], [9.546, 3.337, 11.953], [9.959, 5.845, 7.967], [2.048, 3.235, 6.825], [8.615, 7.122, 11.432], [10.395, 0.1, 8.362], [6.727, 6.996, 9.78], [1.39, 3.783, 9.352], [3.802, 5.15, 6.193], [4.412, 9.933, 10.108], [2.199, 9.199, 11.33], [8.996, 0.065, 7.5], [1.319, 3.605, 16.673], [3.612, 4.839, 11.603], [0.916, 9.347, 8.101], [7.312, 1.747, 12.88], [5.837, 2.73, 10.056], [6.479, 8.506, 11.945], [6.688, 1.162, 6.613], [8.81, 2.456, 13.106], [2.917, 7.122, 7.709], [6.647, 5.74, 12.221], [4.807, 7.53, 18.426], [1.76, 3.428, 19.645], [1.743, 9.132, 14.422], [6.883, 0.32, 24.549], [5.598, 9.227, 13.821], [9.294, 9.717, 13.151], [8.813, 6.096, 22.909], [6.382, 6.136, 21.701], [3.994, 2.142, 17.595], [10.077, 4.056, 22.168], [4.096, 5.108, 16.833], [10.088, 7.703, 18.833], [2.346, 7.456, 13.038], [9.006, 4.342, 17.394], [2.763, 1.559, 18.976], [5.833, 6.32, 19.798], [0.373, 2.408, 21.194], [5.411, 5.896, 23.419], [9.327, 7.564, 20.799], [5.699, 2.346, 21.615], [6.791, 8.419, 20.468], [3.724, 9.487, 23.377], [7.066, 8.506, 16.738], [10.481, 5.99, 21.66], [7.75, 7.674, 22.203], [3.633, 10.343, 19.889], [0.426, 6.296, 17.153], [8.294, 7.795, 18.078], [6.795, 4.897, 24.393], [4.304, 10.494, 14.928], [0.515, 7.597, 22.673], [5.643, 9.938, 23.359], [3.145, 8.514, 19.401], [0.136, 5.824, 19.606], [7.557, 2.762, 22.459], [3.777, 7.69, 21.058], [6.296, 9.903, 17.917], [1.209, 8.444, 19.958], [2.135, 2.559, 22.294], [9.342, 9.841, 19.635], [2.887, 0.631, 22.121], [6.209, 7.966, 23.529], [2.226, 1.86, 15.025], [7.826, 3.053, 18.703], [4.228, 5.16, 19.82], [6.529, 0.352, 21.742], [4.769, 4.183, 22.396], [0.294, 8.913, 17.249], [3.657, 6.627, 23.921], [3.137, 4.207, 21.185], [6.699, 3.389, 16.971], [0.214, 9.765, 11.751], [8.692, 9.353, 22.82], [10.036, 0.888, 22.264], [9.919, 7.965, 15.024], [9.048, 2.483, 24.498], [6.627, 1.857, 19.826], [1.984, 5.722, 21.886], [4.604, 1.373, 22.945], [9.96, 0.33, 17.353], [2.853, 6.994, 15.168], [8.325, 1.012, 23.38], [6.644, 6.368, 16.836], [10.378, 9.407, 21.498], [8.45, 4.139, 23.594], [9.722, 3.07, 19.543], [1.408, 0.826, 20.549], [1.252, 0.934, 17.88], [2.607, 7.755, 22.677], [1.602, 9.686, 22.425], [7.272, 10.296, 19.622], [0.333, 4.334, 18.291], [4.15, 6.911, 16.639], [10.161, 1.614, 15.806], [3.292, 3.387, 16.356], [2.595, 7.869, 17.419], [6.979, 9.946, 10.874], [0.91, 6.238, 14.201], [7.506, 4.88, 16.176], [5.248, 8.216, 15.688], [2.645, 0.288, 14.053], [6.938, 4.764, 19.357], [8.563, 9.882, 15.977], [5.063, 0.822, 16.796], [6.352, 4.805, 14.676], [7.375, 8.36, 14.537], [3.994, 2.353, 20.541], [10.217, 5.968, 9.642], [8.345, 1.139, 18.159], [1.06, 7.598, 15.975], [4.882, 3.822, 18.078], [1.206, 0.62, 12.761]]}, "structure_after_r2SCAN": {"cell_angstrom": [10.5, 10.5, 30.0], "elements": "Si O O Si Si Si Si O O Si Si O Si O O O O O O Si O O Si O O O O Si O Si O Si O O O O O O Si O O O Si O Si O Si Si O Si O Si Si O O Si O O O O O O O Si O Si O O O O O O O O O O Hf O O O O O O Hf Hf O Hf Hf Hf Hf O Hf O O Hf Hf Hf O O O O O O Hf Hf O O O O O O O Hf O O Hf O O O O O Hf O Hf O O O O O O O Hf O Hf O Hf Hf O O O Hf O Hf Hf Ta O Li O Li O Ta O Ta O O Li O O O O O Ta Li O", "tags": "11100111110010101000110110011010100010101011100001110010100110110111010111121121121111111211121121112122112111212211122121112212122112112111221111111111111111111111", "positions_angstrom": [[9.065, 9.343, 14.569], [4.775, 5.071, 10.421], [2.706, 6.198, 11.625], [3.596, 3.694, 6.841], [5.059, 10.08, 8.661], [6.056, 4.764, 13.146], [1.082, 2.927, 15.391], [6.405, 3.235, 12.699], [9.143, 5.522, 14.711], [10.529, 5.344, 13.973], [6.963, 6.134, 8.429], [6.933, 4.547, 8.719], [10.11, 6.585, 11.117], [4.485, 0.013, 5.451], [4.448, 4.886, 13.046], [4.47, 0.942, 7.965], [4.015, 0.631, 12.387], [0.477, 1.61, 8.108], [4.698, 9.013, 7.513], [1.615, 8.083, 7.3], [0.328, 2.706, 11.339], [8.472, 3.765, 10.76], [4.222, 6.594, 6.794], [4.353, 8.312, 13.024], [6.901, 0.751, 13.748], [10.227, 4.294, 7.45], [6.672, 10.283, 8.828], [3.261, 10.616, 11.052], [2.868, 3.546, 11.502], [5.058, 1.201, 6.448], [7.602, 1.379, 11.329], [3.952, 9.093, 6.05], [10.061, 10.431, 9.964], [4.401, 7.62, 5.514], [2.312, 8.982, 6.091], [0.42, 6.954, 7.228], [0.648, 3.867, 14.103], [8.428, 6.353, 7.726], [5.372, 4.066, 9.32], [5.656, 6.439, 7.537], [10.124, 5.172, 12.216], [4.059, 3.789, 8.389], [1.782, 2.785, 10.615], [2.421, 1.309, 10.253], [7.483, 2.582, 10.229], [4.502, 2.638, 5.997], [7.608, 0.792, 7.929], [0.862, 3.185, 7.925], [8.03, 2.126, 8.8], [7.075, 7.242, 11.344], [0.549, 7.742, 11.723], [9.6, 3.532, 11.916], [9.959, 5.845, 7.967], [2.048, 3.235, 6.825], [8.686, 7.231, 11.321], [10.395, 0.1, 8.362], [6.736, 7.05, 9.743], [1.39, 3.783, 9.352], [3.802, 5.15, 6.193], [4.401, 9.951, 10.087], [2.327, 9.32, 11.399], [8.996, 0.065, 7.5], [1.584, 3.936, 16.554], [3.669, 4.943, 11.626], [0.916, 9.347, 8.101], [7.412, 1.966, 12.895], [5.874, 2.72, 10.041], [6.648, 8.694, 11.869], [6.688, 1.162, 6.613], [8.865, 2.747, 13.128], [2.917, 7.122, 7.709], [6.677, 5.931, 12.202], [5.177, 7.926, 18.288], [2.127, 3.856, 19.533], [1.944, 9.384, 14.346], [7.265, 0.745, 24.448], [5.793, 9.428, 13.786], [9.443, 9.991, 13.138], [9.195, 6.521, 22.808], [6.758, 6.566, 21.592], [4.304, 2.507, 17.465], [10.459, 4.481, 22.067], [4.34, 5.397, 16.768], [10.391, 8.071, 18.758], [2.555, 7.678, 12.946], [9.311, 4.668, 17.26], [3.096, 1.956, 18.873], [6.257, 6.742, 19.69], [0.75, 2.837, 21.118], [5.793, 6.321, 23.318], [9.702, 7.983, 20.714], [6.06, 2.796, 21.537], [7.164, 8.838, 20.36], [4.106, 9.913, 23.276], [7.285, 8.802, 16.742], [10.862, 6.41, 21.573], [8.132, 8.099, 22.102], [3.986, 10.728, 19.694], [0.681, 6.604, 17.059], [8.565, 8.058, 18.013], [7.178, 5.323, 24.292], [4.469, 10.693, 14.842], [0.898, 8.022, 22.572], [6.025, 10.364, 23.258], [3.488, 8.895, 19.288], [0.472, 6.21, 19.512], [7.939, 3.188, 22.358], [4.144, 8.112, 20.944], [6.617, 10.299, 17.856], [1.555, 8.846, 19.845], [2.517, 2.984, 22.193], [9.702, 10.199, 19.463], [3.27, 1.056, 22.021], [6.591, 8.392, 23.428], [2.466, 2.175, 14.901], [8.177, 3.45, 18.653], [4.658, 5.558, 19.72], [6.911, 0.777, 21.641], [5.151, 4.608, 22.295], [0.61, 9.248, 17.143], [4.039, 7.053, 23.82], [3.514, 4.634, 21.072], [6.968, 3.701, 16.97], [0.335, 9.924, 11.755], [9.074, 9.779, 22.719], [10.418, 1.313, 22.163], [10.155, 8.232, 14.956], [9.43, 2.908, 24.398], [6.943, 2.285, 19.74], [2.366, 6.147, 21.786], [4.986, 1.799, 22.844], [10.266, 0.65, 17.338], [3.074, 7.258, 15.113], [8.707, 1.437, 23.279], [6.883, 6.644, 16.741], [10.772, 9.829, 21.4], [8.832, 4.564, 23.493], [10.079, 3.46, 19.461], [1.789, 1.244, 20.467], [1.539, 1.318, 17.822], [2.989, 8.18, 22.576], [1.984, 10.111, 22.324], [7.607, 10.727, 19.545], [0.648, 4.708, 18.199], [4.396, 7.192, 16.581], [10.432, 1.887, 15.735], [3.556, 3.722, 16.234], [2.867, 8.121, 17.385], [7.315, 10.063, 10.825], [1.12, 6.485, 14.076], [7.756, 5.157, 16.103], [5.482, 8.482, 15.612], [2.836, 0.554, 14.004], [7.387, 5.193, 19.31], [8.809, 10.157, 15.978], [5.536, 1.271, 16.806], [6.546, 4.944, 14.636], [7.601, 8.628, 14.524], [4.348, 2.743, 20.446], [10.279, 6.022, 9.603], [8.666, 1.529, 18.11], [1.311, 7.9, 15.894], [5.188, 4.163, 18.002], [1.406, 0.807, 12.657]]}, "run_times": ["melt and quench of 2 cells with the learned potential PET-MAD, 64 runs (164 atoms): 1,994 to 6,087 s each on 4 vCPUs (AMD EPYC, Intel Xeon).", "r²SCAN relaxation, 128 runs (164 atoms): 133 to 857 s each on 16 vCPUs (AMD EPYC, Intel Xeon).", "HSE06 single point, 4 runs (164 atoms): 592 to 781 s each on 16 vCPUs (AMD EPYC, Intel Xeon)."]}